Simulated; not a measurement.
{"formula": "Ca3Au2Sb", "space_group": "P-3m1", "property": "plasma frequency and Fermi velocity", "method": {"name": "r²SCAN", "program": "The DFT code and BoltzTraP2 26.3.1", "known_error": "In our tests on 28 metals, its plasma frequencies missed the measured ones by 13% in the median and were mostly too high, most of all in the magnets Fe and FeSn, at 1.7 and 2.6 times the measured."}, "notes": ["BoltzTraP2 interpolated the bands from 202 irreducible k-points. The sums over the Fermi surface are at 300 K, without spin–orbit coupling. The plasma frequency is Drude's, unscreened. All electrons are taken to have one mean free path λ, which isn't calculated. Correlations that make electrons heavier are left out."], "structure": {"cell": {"a": 5.145, "c": 13.41}, "sites": [["Ca", "2c", 0, 0, 0.2432], ["Ca", "2d", "1/3", "2/3", 0.082], ["Ca", "2d", "1/3", "2/3", 0.5798], ["Au", "1a", 0, 0, 0], ["Au", "1b", 0, 0, 0.5], ["Au", "2d", "1/3", "2/3", 0.8612], ["Sb", "2d", "1/3", "2/3", 0.3321]], "relaxed_in": "r²SCAN", "starting_structure": "a calculated one from the Alexandria database"}, "values": {"plasma_frequency_eV": 2.64, "rms_fermi_velocity_1e5_m_per_s": 5.15, "resistivity_times_mean_free_path_1e-16_ohm_m2": 40.2, "lowest_plasma_frequency_eV": 1.96, "highest_plasma_frequency_eV": 2.92, "resistivity_times_mean_free_path_along_best_axis_1e-16_ohm_m2": 33.3, "resistivity_times_mean_free_path_along_worst_axis_1e-16_ohm_m2": 68.7}, "ground_state": {"method": "r²SCAN", "program": "dft", "energy_above_hull_meV_per_atom": 57, "magnetic_order": "none"}, "notes_on_the_results": {"notes": ["The plasma frequency is 2.92 eV in the ab plane and 1.96 along c, with a root mean square of 2.64. On their own k-mesh, these sums have 0.26 states per eV and atom at the Fermi level.", "The resistivity times λ is 33.3 × 10⁻¹⁶ Ω m² in the ab plane and 68.7 along c, with a harmonic mean of 40.2."]}, "run_times": {"this_property": ["r²SCAN single point with band energies (12 atoms, 144 k-points, bands at 31 k-points): 25 s on 4 vCPUs (AMD EPYC).", "r²SCAN single point with band energies, 4 runs (12 atoms, 144 k-points): from 26 s (bands at 91 k-points) to 44 s (bands at 320 k-points) on 16 vCPUs, summing to 2.3 min.", "BoltzTraP2, band interpolation and Boltzmann transport, 3 runs (12 atoms, 4 bands): from 2 s (31 irreducible k-points) to 3 s (202 irreducible k-points) on 4 vCPUs (Intel Xeon), summing to 8 s.", "Together these used 40 vCPU-minutes."]}}